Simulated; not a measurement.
{"formula": "WOF4", "space_group": "P-1", "property": "relaxed structure and ground state", "method": {"name": "r²SCAN", "program": "ABINIT 10.8.3", "in_general": "The crystal is relaxed with density functional theory in ABINIT, a plane-wave PAW code, using r²SCAN, a meta-GGA functional, with spin. DFT starts from a learned potential's guess (PET-MAD or PET-OMat) where that lies near the starting structure, and from the starting structure too where the guess goes far. A few collinear magnetic orders are tried wherever a moment survives, and the relaxation keeps the starting symmetry unless such an order lowers it. All this is at 0 K, for perfectly ordered crystals, without zero-point energy, spin–orbit coupling, a Hubbard U or long-range dispersion forces. ABINIT's PAW files are the JTH set, which was made with PBE.", "caveats": ["With this program's PAW files, the formation energies of some oxides, nitrides and fluorides lay 0.04 to 0.07 eV per atom from another program's in tests.", "The real crystal has rings of four W joined through F, with O and F mixed on outer sites. This is an ordered model of it, in P-1."]}, "structure": {"cell": {"a": 5.09, "b": 8.671, "c": 8.7, "alpha": 112.24, "beta": 93.69, "gamma": 93.7}, "sites": [["W", "2i", 0.019, 0.1933, 0.2776], ["W", "2i", 0.2636, 0.7246, 0.2499], ["O", "2i", 0.1303, 0.1695, 0.0935], ["O", "2i", 0.3678, 0.5381, 0.2268], ["F", "2i", 0.0873, 0.3374, 0.8368], ["F", "2i", 0.1122, 0.6013, 0.6652], ["F", "2i", 0.1273, 0.782, 0.4659], ["F", "2i", 0.1115, 0.9846, 0.2904], ["F", "2i", 0.3187, 0.2915, 0.4233], ["F", "2i", 0.3207, 0.9117, 0.7876], ["F", "2i", 0.3474, 0.7415, 0.0541], ["F", "2i", 0.4444, 0.1304, 0.6346]], "relaxed_in": "r²SCAN", "starting_structure": "a guess, made by exchanging O and F in an entry of the Crystallography Open Database", "before_relaxation": {"space_group": "P-1", "cell": {"a": 5.15, "b": 8.676, "c": 8.676, "alpha": 112.42, "beta": 93, "gamma": 93}, "sites": [["W", "2i", 0, 0.2059, 0.2941], ["W", "2i", 0.2649, 0.7368, 0.2368], ["O", "2i", 0.1081, 0.1684, 0.1078], ["O", "2i", 0.3448, 0.5554, 0.228], ["F", "2i", 0.0782, 0.3331, 0.8331], ["F", "2i", 0.1081, 0.6078, 0.6684], ["F", "2i", 0.1285, 0.7816, 0.4734], ["F", "2i", 0.1285, 0.9734, 0.2816], ["F", "2i", 0.3103, 0.2844, 0.4224], ["F", "2i", 0.3103, 0.9224, 0.7844], ["F", "2i", 0.3448, 0.728, 0.0554], ["F", "2i", 0.4419, 0.1355, 0.6355]]}}, "values": {"volume_Å3_per_atom": 14.71, "density_g_per_cm3": 5.19, "formation_energy_eV_per_atom": -2.742, "band_gap_eV": 4.91, "least_direct_gap_eV": 4.91, "magnetic_order": "none"}, "notes_on_the_results": {"notes": ["Relaxed WOF₄: space group P-1, 24 atoms in the primitive cell, 14.71 Å³ per atom, 5.19 g/cm³", "Neighbours: W1 and W2 have 1 O at 1.68 Å and 5 F (4 at 1.84 to 1.94 and 1 at 2.34 Å) [WOF₅ octahedron, uneven bonds, angles 78 to 102°]. O1 and O2 have 1 W at 1.68 Å. F1, F2, F5, F6, F7 and F8 have 1 W at 1.84 to 1.86 Å. F3 and F4 have 2 W (1 at 1.94 and 1 at 2.34 Å) (167 to 170° apart).", "The strongest bonds, judged by their lengths, form separate W₄O₄F₁₆ groups, and the shortest contact between those is F–F at 2.69 Å.", "DFT ends in this structure both from the starting structure and from a learned potential's guess.", "Formation energy: −2.742 eV per atom, from bcc W (space group Im-3m), O₂ molecules and F₂ molecules.", "Magnetism: no moments survive from a start with parallel spins.", "Band gap (r²SCAN): 4.91 eV, direct, at the zone-boundary point k = (0.5, −0.5, 0.5). The conduction bands are as low at a point near k = (0.38, −0.47, 0.26), to within 0.01 eV. Here k is in the reciprocal axes of the conventional cell."]}, "run_times": {"this_calculation": ["The learned potential PET-MAD, first guess at the structure, which DFT may not use (24 atoms): 15 s on 4 vCPUs (AMD EPYC).", "ABINIT, r²SCAN single point, 2 runs (24 atoms, 16 k-points, spin-polarised, light settings): 14 to 17 min each on 16 vCPUs (AMD EPYC).", "The learned potential PET-OMat, finite-difference Hessian to precondition DFT's relaxation, 3 runs (24 atoms): 12 to 13 s each on 4 vCPUs (AMD EPYC), summing to 38 s.", "ABINIT, r²SCAN relaxation, 3 runs (24 atoms): from 37 min (54 k-points, 3 steps) to 1.7 h (12 k-points, 16 steps) on 16 vCPUs (AMD EPYC), summing to 3.2 h.", "ABINIT, r²SCAN single point with band energies (24 atoms, 36 k-points, bands at 151 k-points): 23 min on 16 vCPUs (AMD EPYC).", "Together these used 66 vCPU-hours."]}}